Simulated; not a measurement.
{"formula": "Rh2IrAl3", "space_group": "P4/mmm", "property": "optical response and colour of a metal", "method": {"name": "r²SCAN", "program": "dft", "known_error": "In our tests on 21 metals, its reflectance near 633 nm missed the measured one by 4 percentage points in the median, but by 19 to 28 in copper, TiN and AuAl₂, and in an earlier test by 38 in VN."}, "notes": ["The spectrum is that of independent particles, without local fields or spin–orbit coupling. The free electrons' damping isn't calculated, but taken as 0.1 eV. The transitions between bands are smeared by 0.1 eV, and their lifetimes, which would smooth peaks and dips, are left out.", "A reflectance is a flat surface's at normal incidence, and the colour is that of its mirror reflection in daylight. They and ε are means over polarisations. The film is free-standing and has that mean ε, and the sunlight is AM1.5G. The sphere is far smaller than the wavelength, and a value for a range is a mean over photon energy.", "The lowest plasmon is taken as the first energy at which ε₁ rises through zero with an ε₂ under 2, or under 5 if that zero is sharp. The strongest peak of energy loss can lie far higher. Over 8 eV ε₁ often grazes zero, so the plasmon can be many eV wide, and another zero could have counted. Its energy hasn't been tested against measurement."], "structure": {"cell": {"a": 2.981, "c": 8.956}, "sites": [["Rh", "2g", 0, 0, 0.3341], ["Ir", "1a", 0, 0, 0], ["Al", "1d", 0.5, 0.5, 0.5], ["Al", "2h", 0.5, 0.5, 0.1689]], "relaxed_in": "r²SCAN", "starting_structure": "a calculated one from the Alexandria database"}, "values": {"unscreened_plasma_energy_of_free_electrons_eV": 4.43, "least_unscreened_plasma_energy_over_polarisations_eV": 4.37, "polarisation_of_plasmon_and_onset": "none, as they are those of the mean ε", "lowest_plasmon_eV": 20.14, "interband_onset_eV": null, "reflectance_percent": {"450 nm": 41, "550 nm": 44, "633 nm": 47, "650 nm": 47}, "permittivity_at_633_nm": {"ε1": 1.4, "ε2": 14}, "interband_ε2": {"0.5 eV": 21, "0.75 eV": 23, "1 eV": 23, "1.25 eV": 21, "1.5 eV": 18, "2 eV": 14, "3 eV": 12, "5 eV": 5.9}, "colour_CIELAB": {"L*": 72, "a*": 2, "b*": 4, "C*": 4}, "sunlight_absorbed_by_an_opaque_piece_percent": 48, "daylight_through_a_10_nm_film_percent": 33, "width_of_hyperbolic_range_eV": 0.0, "absorption_of_a_small_sphere_in_water_um2_per_um3": {"400 to 700 nm": 17, "700 to 1350 nm": 7.1}, "mean_interband_ε2_from_800_to_2500_nm": 21}, "ground_state": {"method": "r²SCAN", "program": "dft", "energy_above_hull_meV_per_atom": 1, "magnetic_order": "none"}, "notes_on_the_results": {"notes": ["The free electrons' plasma energy is 4.43 eV (4.5 across c and 4.4 along c). The mean ε₁ first rises through zero at 1.60 eV, but with an ε₂ of 18 that is too damped to count as a plasmon. The lowest zero that is sharp, or has little loss, is the plasmon at 20.14 eV.", "Up to 8 eV, the mean ε₂ of the transitions between bands has a local peak of 8.8 at 6.8 eV. It is already over 1 at 0.3 eV, the lowest energy that is looked at, so no onset is given. A clear window, in which it stays under 1 just above the plasmon, is looked for only where the plasmon lies under 5 eV.", "The absorption of a small sphere of it in water has no strong, clear peak between 0.5 and 5 eV, but rises to 58 μm² per μm³ by 5 eV. The sphere's plasmon needs ε₁ near −3.5 and a small ε₂.", "From 1.53 eV to 1.63 eV, ε₁ is negative for one polarisation and positive for another. But to count as hyperbolic it has to be larger in size than ε₂ in both, and no such range is 0.05 eV wide. Within that stretch it comes nearest at 1.58 eV, where ε is −0.20 + 18i across c and 0.21 + 18i along c."]}, "run_times": {"this_property": ["r²SCAN single point with independent-particle optics (6 atoms, 726 k-points, 363-point k-mesh for the optics, 72 bands, k·p interpolation between the k-points): 53 s on 4 vCPUs (AMD EPYC)."]}}